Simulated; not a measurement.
{"formula": "ScMgZrRu", "space_group": "P4mm", "property": "Bader charges", "method": {"name": "r²SCAN, with Bader's analysis of the density", "program": "our DFT code", "known_error": "In our tests on over 100 crystals, our DFT code's and VASP's mean charges of an element differed by 0.01 e in the median, and by about 0.3 e at most, in perchlorates, where our DFT code's match a calculation with all the electrons."}, "notes": ["A Bader charge is not an oxidation state: in a salt it's usually smaller, and in an alloy it also counts how the atoms share the space.", "Our own script averages the atoms' charges, and gives any maximum of the density on a bond between two like atoms of a non-metal or metalloid to those atoms.", "Electrons between the atoms, as in an electride, count as an atom's unless the density has a maximum there.", "The remaining notes are on the crystal's structure and ground state.", "r²SCAN can give a metal moments that are too large, or that the real one lacks, and can choose the wrong order."], "caution": "The crystal's structure or ground state is in some doubt; see the notes after the results.", "structure": {"cell": {"a": 3.257, "c": 7.532}, "sites": [["Sc", "1a", 0, 0, 0], ["Mg", "1b", 0.5, 0.5, 0.2939], ["Zr", "1a", 0, 0, 0.5819], ["Ru", "1b", 0.5, 0.5, 0.7922]], "relaxed_in": "r²SCAN", "starting_structure": "a calculated one from the Alexandria database"}, "values": {"mean_charges_e": {"Sc": 1.35, "Mg": 0.83, "Zr": 0.15, "Ru": -2.33}, "mean_basin_volumes_Å3": {"Sc": 12.9, "Mg": 12.7, "Zr": 25.6, "Ru": 28.7}}, "ground_state": {"method": "r²SCAN", "program": "our DFT code", "energy_above_hull_meV_per_atom": 58, "magnetic_order": "antiferromagnetic", "kind_of_order_is_decided_in_this_method": false}, "notes_on_the_results": {"notes": ["The remaining notes are on the crystal's structure and ground state.", "The magnetic order is undecided, since the lowest states are too close to rank with confidence."]}, "run_times": {"this_property": ["Our DFT code, r²SCAN single point with Bader charges (8 atoms, 1,350 k-points, spin-polarised): 45 s on 16 vCPUs (AMD EPYC)."]}}